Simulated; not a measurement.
{"formula": "HgInPSe", "space_group": "R3m", "property": "infrared spectrum", "method": {"name": "r²SCAN+rVV10, from the harmonic vibrations at Γ and the Born charges, with the response to a field in r²SCAN", "program": "dft", "known_error": "In our tests of r²SCAN on 200 measured infrared and Raman lines of 41 crystals, half of the frequencies were within 1.6% and nine in ten within 7%, soft ones worst, but no intensity was compared with a measurement."}, "notes": ["By symmetry, the optical modes are 3A1 + 3E, seen in both Raman and infrared spectra.", "Only a few kinds of bond are examined in naming a mode's motion, so it may also stretch others.", "The lines are at their harmonic, transverse frequencies. Stability away from Γ wasn't calculated. Intensities are areas, averaged over directions and for a mole of the formula as it's written. A relative one has the largest as 100. Brackets give the direction of the field that is absorbed. Only the main shares of the kinetic energy are given.", "The remaining notes are on the crystal's structure and ground state.", "The ground state's two gaps alone don't show whether spin–orbit coupling has inverted the bands."], "caution": "Some of these results are doubtful; see the notes after them.", "structure": {"cell": {"a": 4.213, "c": 21.064}, "sites": [["Hg", "3a", 0, 0, 0], ["In", "3a", 0, 0, 0.4868], ["P", "3a", 0, 0, 0.1171], ["Se", "3a", 0, 0, 0.6111]], "relaxed_in": "r²SCAN+rVV10", "starting_structure": "a calculated one, made by putting other elements into a structure from the Materials Project or the Crystallography Open Database and relaxing it with the learned potential PET-OMat"}, "values": {"infrared_active_lines": 6, "strongest_line_cm-1": null}, "ground_state": {"method": "r²SCAN+rVV10", "program": "dft", "energy_above_hull_meV_per_atom": 29, "magnetic_order": "none"}, "notes_on_the_results": {"notes": ["In r²SCAN+rVV10 the least direct gap is only 0.24 eV, under our limit of 0.3 eV, below which the response to a field may not be converged. So the spectrum's numbers are only as calculated, and none but the number of lines counts as a value.", "The Born charges, as means over directions and each element's atoms, are 2.61 for Hg, 2.80 for In, −2.47 for P and −2.93 for Se.", "The highest longitudinal wave lies at 327 cm⁻¹.", "Spin–orbit coupling may invert the bands, and these values, which leave it out, could then be far off.", "The remaining notes are on the crystal's structure and ground state.", "In r²SCAN+rVV10, a gap as narrow as this crystal's is often half the real one, or less."]}, "run_times": {"this_property": ["r²SCAN+rVV10 finite-difference Γ-point phonons with their ground state (4 atoms, 392 k-points): 57 s on 16 vCPUs (Intel Xeon).", "r²SCAN DFPT permittivity and Born charges with their ground state (4 atoms, 392 k-points, 3,136-point k-mesh for the density and further k-points of its own for the field's response): 47 s on 16 vCPUs (AMD EPYC).", "Together these used 28 vCPU-minutes."]}}